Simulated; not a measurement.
{"formula": "Na2RhH2F8", "space_group": "C2/m", "property": "band gap", "method": {"name": "HSE06, without phonons or spin–orbit coupling", "program": "dft", "known_error": "In our one test on a magnet of a 4d or 5d metal HSE06's gap was about 2 eV wider than the measured one, and in 44 magnetic insulators of 3d metals it missed by 0.7 eV on average."}, "notes": ["An atomic sphere holds only a third to three quarters of a 4d or 5d ion's spin.", "Coordinates of k are in the reciprocal axes of the conventional cell.", "The remaining notes are on the crystal's structure and ground state.", "r²SCAN can choose the wrong magnetic order, or give one to a crystal that really has none."], "caution": "The crystal's structure or ground state is in some doubt; see the notes after the results.", "values": {"band_gap_eV": 2.49, "gap_type": "direct", "valence_top_at": "zone-boundary point k = (0, 1, 0)", "conduction_bottom_at": "zone-boundary point k = (0, 1, 0)", "least_direct_gap_eV": 2.49, "sizes_of_the_largest_moments_within_atomic_spheres_μB": {"Rh": 0.61}}, "structure": {"cell": {"a": 7.382, "b": 7.987, "c": 5.441, "beta": 114.49}, "sites": [["Na", "4g", 0, 0.2633, 0], ["Rh", "2c", 0, 0, 0.5], ["H", "4i", 0.351, 0, 0.2787], ["F", "4i", 0.1438, 0, 0.2669], ["F", "4i", 0.4645, 0, 0.2341], ["F", "8j", 0.1642, 0.1681, 0.7329]], "relaxed_in": "r²SCAN", "starting_structure": "a guess, made by putting other elements into another crystal's structure, and relaxing or resizing it with learned potentials"}, "ground_state": {"method": "r²SCAN", "program": "dft", "energy_above_hull_meV_per_atom": 0, "band_gap_eV": 0.68, "magnetic_order": "ferromagnetic", "kind_of_order_is_decided_in_this_method": false}, "notes_on_the_results": {"notes": ["Both edges belong to the minority spin.", "The remaining notes are on the crystal's structure and ground state.", "The magnetic order is undecided, since the lowest states are too close to rank with confidence.", "The gap depends on the order: in r²SCAN and on the same k-points, another state, with opposed spins and no net moment, has a gap that is 0.07 eV wider.", "The ground state leaves out spin–orbit coupling, which is strong on Rh, and can change or remove the moments, and with them the order and any gap."]}, "run_times": {"this_property": ["HSE06 single point with band energies (13 atoms, 48 k-points, bands at 4 k-points, spin-polarised): 28 s on 16 vCPUs (AMD EPYC)."]}}